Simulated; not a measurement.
{"formula": "Fe6OF11", "space_group": "Cm", "property": "band gap and magnetic moments under pressure", "method": {"name": "r²SCAN+U (U = 2.5 eV on Fe), from cells of slightly less and more volume with the shape and atoms relaxed, at 0 K", "program": "dft", "known_error": "In our tests of r²SCAN on nine mostly stiff crystals without moments, the gap's dE/d ln V was on average 1.0 eV from the measured one and its dE/dP 7 meV per GPa, though a soft crystal's error per GPa can be many times that, and those tests say nothing of a magnet's slopes."}, "notes": ["The remaining notes are on the crystal's structure and ground state.", "In our tests on five chlorides and bromides, the gap in r²SCAN with a U was up to 1.5 eV too narrow. We have tested no fluoride, whose gap may be several eV too narrow.", "r²SCAN+U can choose the wrong magnetic order, or give one to a crystal that really has none."], "structure": {"cell": {"a": 9.286, "b": 6.693, "c": 7.378, "beta": 109.35}, "sites": [["Fe", "2a", 0, 0, 0], ["Fe", "2a", 0.003, 0, 0.4813], ["Fe", "2a", 0.3074, 0, 0.3239], ["Fe", "2a", 0.3319, 0, 0.8219], ["Fe", "2a", 0.6607, 0, 0.1573], ["Fe", "2a", 0.6655, 0, 0.6528], ["O", "2a", 0.1054, 0, 0.2953], ["F", "2a", 0.2475, 0, 0.0373], ["F", "2a", 0.4206, 0, 0.6074], ["F", "2a", 0.5454, 0, 0.3462], ["F", "2a", 0.7645, 0, 0.9587], ["F", "2a", 0.9001, 0, 0.6871], ["F", "4b", 0.0005, 0.2993, 0.9796], ["F", "4b", 0.1649, 0.2042, 0.6651], ["F", "4b", 0.3274, 0.2958, 0.3244]], "relaxed_in": "r²SCAN+U (U = 2.5 eV on Fe)", "starting_structure": "a calculated one from the Alexandria database"}, "values": {"gap_slope_with_pressure_meV_per_GPa": -11.5, "gap_slope_with_log_volume_eV": 1.3, "least_direct_gap_slope_with_log_volume_eV": null, "log_moment_slope_with_log_volume": 0.08, "hydrostatic_bulk_modulus_GPa": 113}, "ground_state": {"method": "r²SCAN+U", "program": "dft", "energy_above_hull_meV_per_atom": 24, "band_gap_eV": 1.19, "magnetic_order": "ferrimagnetic"}, "notes_on_the_results": {"notes": ["With 2% less and more volume (steps of 0.02 in ln V), and the shape and atoms relaxed, in the same magnetic order, the pressure changes by +2.36 and −2.17 GPa, which is a bulk modulus of 113 GPa. Each 1% of volume changes a by 0.30%, b by 0.41% and c by 0.34%, and the angles too.", "The r²SCAN+U gap changes by −24 meV when squeezed and by +28 meV when stretched, so dE/d ln V is 1.30 eV and dE/dP is −11.5 meV per GPa.", "The least direct gap is given no slope, since the cell folds the bands of a smaller one.", "The integral of the spin density's size, which is 1.33 μB per atom, changes by −0.16% when squeezed and by +0.16% when stretched, so d ln m/d ln V is 0.08. The net moment doesn't change."]}, "run_times": {"this_property": ["r²SCAN+U relaxation in a fixed cell, 7 runs (18 atoms, 192 k-points, spin-polarised): from 56 s (2 steps) to 2.6 min (7 steps) on 16 vCPUs (AMD EPYC), summing to 13 min.", "r²SCAN+U single point with band energies, 3 runs (18 atoms, 192 k-points, spin-polarised): from 35 s to 49 s (both of those: bands at 51 k-points) on 16 vCPUs (AMD EPYC), summing to 2.1 min.", "Together these used 4.1 vCPU-hours."]}}